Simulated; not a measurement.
{"formula": "Ba2Ga3Al5", "space_group": "Ibam", "property": "plasma frequency and Fermi velocity", "method": {"name": "r²SCAN", "program": "The DFT code and BoltzTraP2 26.3.1", "known_error": "In our tests on 28 metals, its plasma frequencies missed the measured ones by 13% in the median and were mostly too high, most of all in the magnets Fe and FeSn, at 1.7 and 2.6 times the measured."}, "notes": ["BoltzTraP2 interpolated the bands from 11600 irreducible k-points. The sums over the Fermi surface are at 300 K, without spin–orbit coupling. The plasma frequency is Drude's, unscreened. All electrons are taken to have one mean free path λ, which isn't calculated. Correlations that make electrons heavier are left out."], "structure": {"cell": {"a": 11.081, "b": 12.853, "c": 6.415}, "sites": [["Ba", "8j", 0.2422, 0.1248, 0], ["Ga", "4a", 0, 0, 0.25], ["Ga", "8j", 0.1353, 0.3798, 0], ["Al", "4b", 0.5, 0, 0.25], ["Al", "8g", 0, 0.2623, 0.25], ["Al", "8j", 0.1252, 0.8721, 0]], "relaxed_in": "r²SCAN", "starting_structure": "a calculated one from the Alexandria database"}, "values": {"plasma_frequency_eV": 3.38, "rms_fermi_velocity_1e5_m_per_s": 6.59, "resistivity_times_mean_free_path_1e-16_ohm_m2": 30.2, "lowest_plasma_frequency_eV": 2.02, "highest_plasma_frequency_eV": 4.01, "resistivity_times_mean_free_path_along_best_axis_1e-16_ohm_m2": 22.5, "resistivity_times_mean_free_path_along_worst_axis_1e-16_ohm_m2": 76.7}, "ground_state": {"method": "r²SCAN", "program": "dft", "energy_above_hull_meV_per_atom": 6, "magnetic_order": "none"}, "notes_on_the_results": {"notes": ["The plasma frequency is 4.01 eV along c, 3.75 along b and 2.02 along a, with a root mean square of 3.38. On their own k-mesh, these sums have 0.23 states per eV and atom at the Fermi level.", "The resistivity times λ is 22.5 × 10⁻¹⁶ Ω m² along c, 23.9 along b and 76.7 along a, with a harmonic mean of 30.2."]}, "run_times": {"this_property": ["r²SCAN single point with band energies, 21 runs (20 atoms, 96 k-points): from 14 s (bands at 38 k-points) to 2.1 min (bands at 1,657 k-points) on 16 vCPUs (AMD EPYC), summing to 24 min.", "BoltzTraP2, band interpolation and Boltzmann transport, 5 runs (20 atoms): from 2 s (4 bands, 38 irreducible k-points) to 17 s (5 bands, 1,408 irreducible k-points) on 4 vCPUs (AMD EPYC), summing to 34 s.", "BoltzTraP2, band interpolation and Boltzmann transport, 2 runs (20 atoms, 5 bands): 4.8 min (4,017 irreducible k-points) and 8.5 min (11,600 irreducible k-points) on 32 vCPUs (AMD EPYC).", "Together these used 14 vCPU-hours."]}}